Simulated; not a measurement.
{"property": "adsorption energy", "adsorbate": "AlMe2Cl", "adsorbate_name": "chlorodimethylaluminium", "adsorbate_formula": "C2H6AlCl", "surface": "bare α-Al₂O₃(1-102)", "series": ["Adsorption of the methylaluminium chlorides on bare α-Al₂O₃(1-102), changing the number of Cl", "Adsorption of compounds of Al on bare α-Al₂O₃(1-102), changing the ligands", "Adsorption of AlMe2Cl on bare Al₂O₃, changing its form and face", "Adsorption of AlMe2Cl on α-Al₂O₃(1-102), changing how the surface is ended"], "definition": "The energy of the slab with one adsorbate, less those of the relaxed clean slab and the free adsorbate, so that a negative one means binding. It has no zero-point, thermal or spin–orbit term.", "method": "Plane-wave PAW DFT, with a dipole correction and Gaussian smearing of 0.01 eV, extrapolated to none. r²SCAN+rVV10 relaxed the slabs at a cutoff of 570 eV with the Γ point. rev-vdW-DF2, RPBE-D3, HSE06-D3 and ωB97M-V are self-consistent single points on those structures, at 510 eV (570 for ωB97M-V). D3 is the dftd3 library's, with zero damping for RPBE and Becke–Johnson damping for HSE06. The free adsorbate is in a box, at Γ, relaxed from a conformer that the learned potential OrbMol chose. The DFT code's cutoffs are the middle of a smooth edge, and its single points have its search for lower electronic states. The slab's runs have no spin, and that with the adsorbate was tested for a magnetic state.", "slab": "The slab was cut from the bulk crystal, with 3 layers of five planes, of which the lowest is held. Its back is bare and relaxed. Its cell has 90 O and 60 Al, and one adsorbate on one side, which is 0.82 per nm².", "search": "The learned potential PET-MAD with D3 and another learned potential proposed poses from 240 starts and 48 further moves. DFT took a few steps in 10 trials, and went on to relax 4. The search was for the whole molecule, and didn't look for its reactions, whose products may lie much lower. Starts were put in contact, so a barrier may lie between the gas and a structure here.", "known_errors": "Against 25 measured energies of small molecules on bare MgO, TiO₂ and ZnO, r²SCAN+rVV10 passed our check. It missed them by 0.12 eV on average (20% of their mean), always binding too strongly, and changes between like cases by 0.08 eV (23%). The other methods' errors in the energies were 9% in rev-vdW-DF2, 17% in RPBE-D3, 24% in HSE06-D3 and 19% in ωB97M-V. None of those adsorbates had Al or Cl, so this case counts as unchecked. In 76 adsorptions of molecules on silicon and, less often, its oxide and nitride, mostly weak ones, the mean differences from our values corrected to CCSD(T) were 8% (0.05 eV) for r²SCAN+rVV10, 10% for rev-vdW-DF2, 12% for ωB97M-V, 15% for RPBE-D3 and 17% for HSE06-D3. In 70 random cases, two searches that were at least as thorough as this one differed by over 0.05 eV in five (by up to 1.2 eV, or about 50%), and in a sixth only one of them found a minimum with the molecule whole. So a lower structure is missed in a few per cent or more. In 25 cases, 1.3 to 2 times the area moved the energy by 0.02 eV on average (1%), and 0.19 at most. In 27 cases on nine crystalline faces, a slab half as thick again moved it by 0.01 eV on average (1%) and 0.08 at most, but on rutile TiO₂(110) the thickness moved it by up to 0.3 eV (12%).", "notes": ["The energies count from a single molecule, but its vapour can be largely dimers or larger clusters, from which it would bind less strongly."], "adsorption_energy_eV": {"r²SCAN+rVV10": -3.08, "rev-vdW-DF2": -2.68, "RPBE-D3": -2.59, "HSE06-D3": -3.26, "ωB97M-V": -3.11}, "agreement": "The 5 functionals agree on the sign. They span 0.67 eV, or 22% of r²SCAN+rVV10's value.", "the_same_from_half_of_[AlMe2Cl]2_eV": {"r²SCAN+rVV10": -2.36, "rev-vdW-DF2": -2.04, "RPBE-D3": -2.02, "HSE06-D3": -2.56, "ωB97M-V": -2.42}, "log10_of_the_desorption_rate_per_s": {"about": "Only an estimate, which takes the binding energy for the barrier. Its prefactor of 1e16 per second is assumed, and could be off by two or three powers of ten. Each 0.1 eV of error in the energy is about another, and r²SCAN+rVV10 mostly binds too strongly, so the true rate is probably higher, and may lie outside the range. A reaction may come first.", "150 °C": {"r²SCAN+rVV10": -21, "range_over_the_functionals": [-23, -15]}, "300 °C": {"r²SCAN+rVV10": -11, "range_over_the_functionals": [-13, -7]}}, "in_r²SCAN+rVV10": {"geometry": {"about": "A bond here is a distance within 0.4 Å of the sum of two covalent radii, or 0.3 Å with H.", "binding": "Its Al is bonded to 2 O of the surface; its Cl is bonded to 1 Al of the surface; 1 of its C is bonded to 1 Al of the surface.", "bonds_to_the_surface": {"adsorbate Al (which had bonds to 2 C and 1 Cl) to surface O (which had bonds to 3 Al)": {"ang": [1.91, 1.95], "bond_index_ICOBI": [0.42, 0.35]}, "adsorbate Cl (which had bonds to 1 Al) to surface Al (which had bonds to 5 O)": {"ang": [2.33], "bond_index_ICOBI": [0.51]}, "adsorbate C (which had bonds to 1 Al and 3 H) to surface Al (which had bonds to 5 O)": {"ang": [2.12], "bond_index_ICOBI": [0.39]}}, "height_of_its_lowest_Al_over_the_outermost_O_ang": 1.36, "its_most_changed_bonds_free_and_adsorbed_ang": {"Al–Cl": [[2.112, 2.364]], "Al–C": [[1.937, 2.141], [1.937, 1.959]]}, "angles_free_and_adsorbed_deg": {"at its bonded Al": [[116.4, 116.5, 127.1], [85.0, 107.8, 112.0]]}, "largest_move_in_the_slab_but_for_H_ang": {"Al": 0.25}, "shortest_distance_to_its_periodic_images_ang": 6.9}, "parts_of_the_energy_eV": {"straining_the_slab": 1.46, "straining_the_adsorbate": 2.06, "joining_the_two_in_those_shapes": -6.6}, "rVV10's_term_within_the_whole_eV": -0.47, "bader_charges_e": {"net_on_the_adsorbate's_atoms": 0.05, "at_its_closest_bonds_before_and_after": {"adsorbate Al (which had bonds to 2 C and 1 Cl)": [2.36, 2.49], "surface O (which had bonds to 3 Al)": [-1.7, -1.74], "adsorbate Cl (which had bonds to 1 Al)": [-0.85, -0.86], "adsorbate C (which had bonds to 1 Al and 3 H)": [-0.77, -0.91]}}, "dipole_of_the_free_adsorbate_debye": 2.09, "shift_of_the_vacuum_level_on_adsorption_eV": 0.32, "other_relaxed_structures": [{"binding": "Its Al is bonded to 1 O of the surface; its Cl is bonded to 1 Al of the surface; 1 of its C is bonded to 1 Al of the surface.", "closest_bonds": ["adsorbate Al (which had bonds to 2 C and 1 Cl) to surface O (which had bonds to 3 Al), 1.78 Å", "adsorbate Cl (which had bonds to 1 Al) to surface Al (which had bonds to 5 O), 2.42 Å"], "energy_from_the_same_zero_eV": -3.04}, {"binding": "Its Al is bonded to 1 O of the surface; its Cl is bonded to 1 Al of the surface.", "closest_bonds": ["adsorbate Al (which had bonds to 2 C and 1 Cl) to surface O (which had bonds to 3 Al), 1.80 Å", "adsorbate Cl (which had bonds to 1 Al) to surface Al (which had bonds to 5 O), 2.38 Å"], "energy_from_the_same_zero_eV": -2.85}], "structure": {"about": "In Å, from the slab's nearest atom, with z along the outward normal.", "cell_ang": [[10.798, 0.0, 0.0], [0.674, 11.272, 0.0], [0.0, 0.0, 30.0]], "adsorbate": ["Al -0.38 -1.34 1.30", "C -1.30 -0.31 2.69", "H -2.00 0.43 2.27", "H -0.61 0.27 3.31", "H -1.91 -0.93 3.36", "C -0.32 -3.43 1.77", "H -1.17 -4.11 1.91", "H -0.23 -2.97 2.77", "H 0.60 -4.00 1.65", "Cl 1.92 -1.37 1.83"], "nearest_atoms_of_the_slab": ["O 0.00 0.00 0.00", "O -1.81 -1.72 0.03", "Al -0.98 -3.38 -0.25", "Al 2.51 -2.24 -0.25", "O -2.42 -4.46 -0.06", "O 2.30 -4.06 -0.05", "Al -1.75 0.06 -0.56", "O 0.60 -2.46 -0.96", "O -0.14 -5.00 -0.96", "O 2.26 -0.44 -1.02", "O 4.28 -2.20 -0.08", "Al 0.51 -0.83 -1.79", "O 1.82 -6.72 -0.06", "Al 1.36 -4.10 -1.71", "Al 1.44 1.22 -0.48", "Al 0.09 -6.79 -0.46", "O -1.90 1.81 -1.01", "Al 3.16 -5.54 -0.47", "O -3.55 -0.22 -1.01", "O -4.12 2.31 -0.09", "O -1.32 -0.66 -2.20", "Al -4.13 -4.53 -0.49", "O 4.72 0.46 -0.09", "Al -1.94 -5.26 -1.73"]}}, "orbital_levels_from_the_vacuum_eV": {"about": "A thin slab's edges differ from a thick crystal's, and may be those of either face. An empty level within 1.2 eV of the vacuum is left out.", "r²SCAN+rVV10": {"clean_slab_over_the_whole_zone": {"highest_filled": -6.55, "lowest_empty": -1.76}, "free_adsorbate": {"highest_filled": -6.88}, "with_the_adsorbate_on_the_mesh": {"highest_filled": -6.83, "lowest_empty": -2.04, "shares_of_those_on_the_adsorbate": [0.18, 0.01]}}, "HSE06": {"clean_slab_over_the_whole_zone": {"highest_filled": -7.35, "lowest_empty": -1.57}, "free_adsorbate": {"highest_filled": -7.51}, "with_the_adsorbate_on_the_mesh": {"highest_filled": -7.51, "lowest_empty": -1.87, "shares_of_those_on_the_adsorbate": [0.8, 0.01]}}}, "runs_below": "They are those on the slab with its adsorbate, and any that ran out of memory. The references' had like inputs, and are left out with their warnings. The first steps were stopped after six on purpose, which the DFT code can call a failure.", "run_times": ["relaxations with a learned potential, and not DFT (160 atoms): 28 s on one shared H100.", "search for poses with the learned potential PET-MAD-S 1.6.0 and D3 (160 atoms): 1,848 s on 16 vCPUs (AMD EPYC).", "r²SCAN+rVV10 first steps from several poses in the DFT code, 3 runs (160 atoms): 204 to 444 s each on 8 vCPUs (AMD EPYC).", "r²SCAN+rVV10 relaxation, 3 runs (160 atoms): 105 to 224 s each on 8 vCPUs (AMD EPYC, Intel Xeon).", "r²SCAN+rVV10 single point, 3 runs (160 atoms): 91 to 285 s each on 8 vCPUs (AMD EPYC).", "rev-vdW-DF2 and RPBE single points (160 atoms): 101 s on 8 vCPUs (AMD EPYC).", "HSE06 single point (160 atoms): 23 s on one H200.", "ωB97M-V single point (160 atoms): 22 s on one H200.", "run in the DFT code that needed more memory: 62 s on 8 vCPUs (AMD EPYC)."]}